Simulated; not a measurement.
{"formula": "Ba2Pt3", "space_group": "Cmce", "property": "electric field gradients and quadrupole couplings", "method": {"name": "r²SCAN", "program": "dft", "known_error": "These runs use's own PAW data, which differ from the ground state's."}, "notes": ["The gradients are for atoms at rest. Vzz is the tensor's principal value of largest size. A coupling is the size of eQVzz/h, for the isotope's tabulated quadrupole moment Q (Stone, IAEA, INDC(NDS)-0833, 2021). A site's number counts its element's sites in the structure's order.", "Spin–orbit coupling is left out, which can move the gradients at and beside Pt. In our tests it moved some heavy elements' by next to nothing, and Bi's in Bi₂Se₃ by over half."], "caution": "Some of these results are doubtful; see the notes after them.", "values": {"sites": {"Ba": {"Vzz_1e21_V_per_m2": -8.8, "asymmetry": 0.55, "isotope": "137Ba", "quadrupole_coupling_size_MHz": 50.2, "highest_NQR_line_MHz": 26.4}, "Pt1": {"Vzz_1e21_V_per_m2": -34.2, "asymmetry": 0.39, "Vzz_axis": "at 31° to its shortest bond (to Pt)"}, "Pt2": {"Vzz_1e21_V_per_m2": -35.7, "asymmetry": 0.39, "Vzz_axis": "at 35° to its shortest bond (to Pt)"}}}, "structure": {"cell": {"a": 5.546, "b": 10.624, "c": 8.568}, "sites": [["Ba", "8f", 0, 0.1559, 0.4092], ["Pt", "4a", 0, 0, 0], ["Pt", "8e", 0.25, 0.4132, 0.25]], "relaxed_in": "r²SCAN", "starting_structure": "a calculated one from the Open Quantum Materials Database"}, "ground_state": {"method": "r²SCAN", "program": "dft", "energy_above_hull_meV_per_atom": 0, "magnetic_order": "none"}, "notes_on_the_results": {"notes": ["By Löwdin's projections in the DFT code, Pt1's d orbitals hold 9.10 electrons, and dxy + dx²−y² − (dxz + dyz)/2 − dz² is +0.19, with z along the axis of Vzz; Pt2's d orbitals hold 9.08 electrons, and dxy + dx²−y² − (dxz + dyz)/2 − dz² is +0.16, with z along the axis of Vzz. These counts move charge from anions to cations, so they compare only between sites with like neighbours, and to about 0.03 electron. A positive imbalance makes Vzz more positive, but uneven p orbitals, which aren't counted, often outweigh it.", "The gradient at Pt1 and Pt2 is what is left of large parts that cancel.", "At Ba, a coarser mesh of k-points may change the gradient by up to a quarter, or by 0.04 × 10²¹ V/m² where it is small.", "We haven't compared a gradient at Pt1 and Pt2 with measurement, so the known error doesn't cover it."]}, "run_times": {"this_property": ["r²SCAN single point with electric field gradients (10 atoms, 1,680 k-points): 3.7 min on 4 vCPUs (Intel Xeon).", "r²SCAN single point with electric field gradients on a coarser k-mesh as a check (10 atoms, 768 k-points): 2.4 min on 4 vCPUs (Intel Xeon).", "r²SCAN single point (10 atoms, 400 k-points): 42 s on 4 vCPUs (AMD EPYC).", "Together these used 27 vCPU-minutes."]}}